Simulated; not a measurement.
{"step": "BCl* + H* → HCl* + B*", "face": "Cu(111)", "about": "Part of a network of reactions for the thermal atomic layer deposition of Cu on itself. The slab was cut from the crystal at rev-vdW-DF2's lattice (a = 3.608 Å), and is 6.2 Å thick, with its lowest 50% of atoms held. In rev-vdW-DF2's tests of this slab with Cl, CO and an adatom, a finer k-mesh than the energies' moved an energy of adsorption by up to 0.02 eV (1.4%), a wider cell (where the site was the same) by 0.03 eV (2.2%), and more held layers by 0.04 eV (3.0%), where the percentages are of those energies' mean size.", "method": "Plane-wave PAW DFT in our DFT code. rev-vdW-DF2 made the structures and vibrations, from starts that learned potentials proposed, and r²SCAN+rVV10, optB88-vdW and RPBE are single points on those structures. optB88-vdW is close kin to rev-vdW-DF2, so their agreement shows little, and RPBE has no dispersion, so it binds large fragments too weakly. A star marks what is adsorbed. Each fragment is alone in its cell on a clean face, where a film that grows is crowded and rough. Energies are electronic, with no zero-point energy unless they say so. The slab is Cu64, with its lowest 32 atoms held, in a cell of 0.90 nm² by 22.5 Å, with a dipole correction. Its k-mesh is 2×2 shifted for structures and 4×4 shifted for energies, which are extrapolated from a Gaussian smearing of 0.2 eV. Each energy had a search for lower electronic states. rev-vdW-DF2's also tested for a magnet, and the other methods have spin only where it found one. Reactants and products are each at their lowest found, and apart, from runs that aren't among those timed here.", "search": "The learned potential PET-MAD began 36 scans and 80 guesses with the bonds half made, and refined the lowest.", "known_errors": ["Against 9 binding energies of H, O and small molecules on Ru, Rh and Ir, derived from measurements, the mean absolute error was 0.33 eV (29% of the mean size) in rev-vdW-DF2, 0.49 (43%) in r²SCAN+rVV10, 0.33 (29%) in optB88-vdW and 0.29 (25%) in RPBE. In rev-vdW-DF2, all of them were too strong. RPBE's error is mostly that of NH₃ and two alkanes, which it binds too weakly or not at all. In rev-vdW-DF2, 7 differences between them of over 0.2 eV (0.61 on average) were 25% off, and 100% had the right sign. So rev-vdW-DF2 missed our pass mark (0.2 eV and 25%, with differences under 50% off and 85% right in sign). Trends between faces are barely tested. No measured case had a halogen, a precursor or a large ligand, or was on Mo or a compound.", "A random 162 steps were searched again on PET-MAD alone, about three times as hard and from another seed. In rev-vdW-DF2 its top was over 0.1 eV lower (about 14% of a typical barrier) in 24, and that much higher in 11. Only 10 of the lower ones were converged saddles that lead to the products, and those were at most 0.5 eV lower.", "As a test of the program alone, VASP made r²SCAN+rVV10 single points on the same structures for 1099 steps of smaller fragments without spin. Its barriers differed from our DFT code's by a mean 0.004 eV (0.6% of their mean size), and by at most 0.03."], "outcome": "Its barrier is unknown, which doesn't show that the step is slow. The search with the potential found no path from these reactants to these products.", "reaction_energy_eV": {"rev-vdW-DF2": 2.17, "r²SCAN+rVV10": 2.27, "optB88-vdW": 2.15, "RPBE": 2.12, "range": "0.15 eV, 7% of their mean size (0.12 eV without RPBE)", "signs": "agree"}, "run_times": ["a search for a fragment's poses with the learned potential PET-MAD (66 atoms): 125 s on 16 vCPUs (Intel Xeon).", "a search for a step's saddles with the learned potential PET-MAD (67 atoms): 3,030 s on 16 vCPUs (Intel Xeon)."]}